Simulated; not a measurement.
{"formula": "CrSnO4", "space_group": "C2/m", "property": "infrared spectrum", "method": {"name": "r²SCAN+U (U = 1 eV on Cr), from the harmonic vibrations at Γ and the Born charges, with those charges from Berry phases, and with the electronic permittivity in HSE06", "program": "dft", "known_error": "In our tests of r²SCAN on 200 measured infrared and Raman lines of 41 crystals, half of the frequencies were within 1.6% and nine in ten within 7%, soft ones worst, but no intensity was compared with a measurement; none of those tests was on a magnet."}, "notes": ["In our tests HSE06's electronic permittivity was 5% below the measured one in MnO, and 7 to 25% below PBEsol+U's in four oxides.", "By symmetry, the optical modes are 3Ag + 3Bg, seen in Raman spectra alone; and 3Au + 6Bu, seen in infrared spectra alone.", "Only a few kinds of bond are examined in naming a mode's motion, so it may also stretch others.", "The lines are at their harmonic, transverse frequencies. Stability away from Γ wasn't calculated. Intensities are areas, averaged over directions and for a mole of the formula as it's written. A relative one has the largest as 100, and is null where symmetry forbids the line. Brackets give the direction of the field that is absorbed. Only the main shares of the kinetic energy are given.", "The values leave out spin–orbit coupling.", "The remaining notes are on the crystal's structure and ground state.", "r²SCAN+U can choose the wrong magnetic order, or give one to a crystal that really has none.", "With a U, an order of the d orbitals can distort a crystal far more than it really does."], "values": {"infrared_active_lines": 9, "strongest_line_cm-1": 407, "its_intensity_km_per_mol": 2454, "total_intensity_km_per_mol": 8470, "highest_polar_longitudinal_frequency_cm-1": 830, "lines": [{"frequency_cm-1": 128, "symmetry": "Bg", "relative_intensity": null, "raman_active": true, "kinetic_energy": "O 100%"}, {"frequency_cm-1": 174, "symmetry": "Bu (⊥ b)", "relative_intensity": 18, "raman_active": false, "kinetic_energy": "Cr 55%, Sn 31%"}, {"frequency_cm-1": 235, "symmetry": "Bu (⊥ b)", "relative_intensity": 38, "raman_active": false, "kinetic_energy": "O 64%, Sn 32%"}, {"frequency_cm-1": 285, "symmetry": "Au (∥ b)", "relative_intensity": 25, "raman_active": false, "kinetic_energy": "O 64%, Sn 35%"}, {"frequency_cm-1": 342, "symmetry": "Bu (⊥ b)", "relative_intensity": 0, "raman_active": false, "kinetic_energy": "Cr 58%, O 25%, Sn 17%"}, {"frequency_cm-1": 382, "symmetry": "Au (∥ b)", "relative_intensity": 43, "raman_active": false, "kinetic_energy": "Cr 76%, O 15%", "motion": "stretches Cr–O"}, {"frequency_cm-1": 407, "symmetry": "Bu (⊥ b)", "relative_intensity": 100, "raman_active": false, "kinetic_energy": "O 72%, Cr 19%", "motion": "stretches Cr–O"}, {"frequency_cm-1": 413, "symmetry": "Bg", "relative_intensity": null, "raman_active": true, "kinetic_energy": "O 100%"}, {"frequency_cm-1": 451, "symmetry": "Ag", "relative_intensity": null, "raman_active": true, "kinetic_energy": "O 100%", "motion": "stretches Cr–O"}, {"frequency_cm-1": 518, "symmetry": "Bg", "relative_intensity": null, "raman_active": true, "kinetic_energy": "O 100%"}, {"frequency_cm-1": 561, "symmetry": "Au (∥ b)", "relative_intensity": 66, "raman_active": false, "kinetic_energy": "O 94%", "motion": "stretches Cr–O"}, {"frequency_cm-1": 574, "symmetry": "Bu (⊥ b)", "relative_intensity": 20, "raman_active": false, "kinetic_energy": "O 88%"}, {"frequency_cm-1": 592, "symmetry": "Ag", "relative_intensity": null, "raman_active": true, "kinetic_energy": "O 100%", "motion": "stretches Cr–O"}, {"frequency_cm-1": 608, "symmetry": "Bu (⊥ b)", "relative_intensity": 36, "raman_active": false, "kinetic_energy": "O 83%", "motion": "stretches Cr–O"}, {"frequency_cm-1": 779, "symmetry": "Ag", "relative_intensity": null, "raman_active": true, "kinetic_energy": "O 100%", "motion": "stretches Cr–O"}]}, "structure": {"cell": {"a": 6.552, "b": 6.492, "c": 3.063, "beta": 91.56}, "sites": [["Cr", "2a", 0, 0, 0], ["Sn", "2d", 0, 0.5, 0.5], ["O", "4g", 0, 0.2942, 0], ["O", "4i", 0.1825, 0, 0.4882]], "relaxed_in": "r²SCAN+U (U = 1 eV on Cr)", "starting_structure": "a calculated one, made by putting other elements into a structure from the Materials Project or the Crystallography Open Database and relaxing it with the learned potential PET-OMat"}, "ground_state": {"method": "r²SCAN+U", "program": "dft", "energy_above_hull_meV_per_atom": 80, "magnetic_order": "ferromagnetic"}, "notes_on_the_results": {"notes": ["The Born charges, as means over directions and each element's atoms, are 5.33 for Cr, 5.08 for Sn and −2.60 for O. A line's dipole needn't follow from the mean Born charges, since their principal values run from 2.46 to 7.51 for Cr, from 4.01 to 6.11 for Sn and from −4.21 to −1.36 for O.", "The remaining notes are on the crystal's structure and ground state.", "The crystal's relaxation began in space group Cmmm with 6 atoms in the primitive cell, and didn't keep that symmetry.", "Another structure of this formula, one from Alexandria in space group P2_1/c, lies 11 meV per atom below the crystal.", "In our tests on oxides of tetravalent or pentavalent Cr, so narrow a gap in r²SCAN with a U was typically a quarter of HSE06's. So it may be several times too narrow, though the only one that we could set against measurement was too wide."]}, "run_times": {"this_property": ["r²SCAN+U finite-difference Γ-point phonons with their ground state (6 atoms, 576 k-points, spin-polarised): 91 s on 16 vCPUs (AMD EPYC).", "r²SCAN+U single point with Berry-phase polarisation, 5 runs (6 atoms, 768 k-points, spin-polarised): 25 to 39 s each on 4 vCPUs, summing to 2.7 min.", "r²SCAN+U single point with Berry-phase polarisation, 7 runs (6 atoms, 768 k-points, spin-polarised): 17 to 22 s each on 16 vCPUs (AMD EPYC), summing to 2.2 min.", "HSE06 single point (6 atoms, 128 k-points, spin-polarised): 1.7 min on 16 vCPUs (AMD EPYC).", "HSE06 DFPT permittivity and Born charges with their ground state (6 atoms, 128 k-points, further k-points of its own for the field's response, spin-polarised): 3.5 min on 16 vCPUs (AMD EPYC).", "Together these used 2.5 vCPU-hours."]}}